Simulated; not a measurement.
{"formula": "LaPd8In2", "space_group": "C2/m", "property": "electric field gradients and quadrupole couplings", "method": {"name": "r²SCAN", "program": "our DFT code", "known_error": "In our tests on 74 crystals, 83 quadrupole couplings of various elements lay typically 10% from the measured ones, and within 25% four times in five, though small ones can be far off."}, "notes": ["The gradients are for atoms at rest. Vzz is the tensor's principal value of largest size. A coupling is the size of eQVzz/h, for the isotope's tabulated quadrupole moment Q (Stone, IAEA, INDC(NDS)-0833, 2021). A site's number counts its element's sites in the structure's order.", "Spin–orbit coupling is left out, which can move the gradients at and beside In. In our tests it moved some heavy elements' by next to nothing, and Bi's in Bi₂Se₃ by over half."], "caution": "Some of these results are doubtful; see the notes after them.", "values": {"sites": {"La": {"Vzz_1e21_V_per_m2": -3.95, "asymmetry": 0.44, "isotope": "139La", "quadrupole_coupling_size_MHz": 19.7, "highest_NQR_line_MHz": 4.14}, "Pd1": {"Vzz_1e21_V_per_m2": 3.87, "asymmetry": 0.57, "isotope": "105Pd", "quadrupole_coupling_size_MHz": 61.8, "highest_NQR_line_MHz": 17.5}, "Pd2": {"Vzz_1e21_V_per_m2": 4.89, "asymmetry": 0.13, "isotope": "105Pd", "quadrupole_coupling_size_MHz": 78.1, "highest_NQR_line_MHz": 23.4}, "Pd3": {"Vzz_1e21_V_per_m2": -8.72, "asymmetry": 0.66, "isotope": "105Pd", "quadrupole_coupling_size_MHz": 139, "highest_NQR_line_MHz": 38.9}, "Pd4": {"Vzz_1e21_V_per_m2": -4.78, "asymmetry": 0.96, "isotope": "105Pd", "quadrupole_coupling_size_MHz": 76.3, "highest_NQR_line_MHz": 20.3}, "In": {"Vzz_1e21_V_per_m2": -5.52, "asymmetry": 0.53, "Vzz_axis": "at 25° to its shortest bond (to Pd)", "isotope": "115In", "quadrupole_coupling_size_MHz": 103, "highest_NQR_line_MHz": 16.8}}}, "structure": {"cell": {"a": 14.545, "b": 4.174, "c": 6.552, "beta": 107.79}, "sites": [["La", "2a", 0, 0, 0], ["Pd", "4i", 0.0956, 0, 0.47], ["Pd", "4i", 0.1822, 0, 0.9175], ["Pd", "4i", 0.3527, 0, 0.7881], ["Pd", "4i", 0.4595, 0, 0.2824], ["In", "4i", 0.2807, 0, 0.3406]], "relaxed_in": "r²SCAN", "starting_structure": "a calculated one from the Alexandria database"}, "ground_state": {"method": "r²SCAN", "program": "our DFT code", "energy_above_hull_meV_per_atom": 77, "magnetic_order": "none"}, "notes_on_the_results": {"notes": ["By Löwdin's projections, In's p orbital along the axis of Vzz holds 0.76 electrons, and the two across it 0.67 each on average. These counts move charge from anions to cations, so they compare only between sites with like neighbours, and to about 0.03 electron. In our tests an imbalance of under 0.2 electron followed the gradient poorly.", "The gradient at Pd1, Pd2, Pd3 and Pd4 is what is left of large parts that cancel. In our repeats of gradients over 0.3 × 10²¹ V/m² that passed our other checks, our DFT code's and VASP's sizes differed by over a quarter at 3 of 36 sites of Pd and 12 of 55 of Pt.", "At La, Pd1, Pd2, Pd3 and Pd4, a coarser mesh of k-points may change the gradient by up to a quarter, or by 0.04 × 10²¹ V/m² where it is small.", "Where the asymmetry is near 1, Vzz's sign and axis say little."]}, "run_times": {"this_property": ["Our DFT code, r²SCAN single point with electric field gradients, 2 runs (11 atoms): 18 s (1,024 k-points) and 33 s (512 k-points) on 16 vCPUs.", "Our DFT code, r²SCAN single point (11 atoms, 512 k-points): 26 s on 16 vCPUs (Intel Xeon).", "Together these used 21 vCPU-minutes."]}}